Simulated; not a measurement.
{"formula": "NaAgZrSe3", "space_group": "P2_1/m", "property": "orbital make-up of the electronic states", "method": {"name": "r²SCAN, with Löwdin's projections of the states", "program": "our DFT code", "known_error": "In our tests on 61 crystals, our DFT code and VASP agreed within 0.05 eV on a centre and 1 point on a share nine times in ten, but another choice of orbitals often changes a share by 10 to 60% of itself, and typically moves a centre by 0.1 eV, or by 0.3 for an early metal's d and 0.7 for a metal's p."}, "notes": ["Our DFT code projects the states on free atoms' orbitals, made orthogonal by Löwdin's method, and our own script averages over energy, so counts and shares are approximate.", "A shell's centre is the mean energy of the middle 80% of its filled states, over all its element's atoms, and its marks are the means around their 10% and 90% points. Its count includes its share of the bonds, so a formally empty shell has one too.", "Energies are from the valence-band top, and states are counted down to −12 eV, or −17 for Zr 4d and Se 4p. A shell may have gaps between its marks, so its centre is a mean and needn't be a level. Weight in a distant band can pull a mark far out, and the centre too.", "The shares of the highest filled and the lowest empty state are means over any states that are degenerate with them. Those within 0.3 eV can differ, since a flatter band nearby can outweigh that state.", "The rest of the states lies in shells that aren't named, such as most elements' outer s, or in no orbital, as between the atoms. Most metals' empty p shells aren't projected on, so their neighbours' counts and shares take in part of that weight.", "These states are calculated without spin–orbit coupling, which would split Se 4p.", "The remaining notes are on the crystal's structure and ground state.", "r²SCAN puts Cu's and Ag's filled d levels too high, so such a compound's gap is typically 0.6 to 1.1 eV too narrow, and can close."], "structure": {"cell": {"a": 7.772, "b": 3.93, "c": 9.707, "beta": 105.86}, "sites": [["Na", "2e", 0.257, 0.25, 0.2965], ["Ag", "2e", 0.0776, 0.25, 0.5998], ["Zr", "2e", 0.688, 0.25, 0.1661], ["Se", "2e", 0.0857, 0.25, 0.8658], ["Se", "2e", 0.5684, 0.25, 0.8663], ["Se", "2e", 0.7106, 0.25, 0.4458]], "relaxed_in": "r²SCAN", "starting_structure": "a calculated one from the Alexandria database"}, "values": {"filled_shells": {"Ag 4d": {"electrons_per_atom": 9.8, "centre_eV": -4.42, "lower_mark_eV": -5.4, "upper_mark_eV": -2.4}, "Zr 4d": {"electrons_per_atom": 2.7, "centre_eV": null, "lower_mark_eV": null, "upper_mark_eV": -1.4}, "Se 4p": {"electrons_per_atom": 4.7, "centre_eV": -2.65, "lower_mark_eV": -4.7, "upper_mark_eV": -1.0}}, "shares_within_0.3_eV_of_the_valence_band_top_percent": {"Se 4p": 73, "Ag 4d": 15, "Zr 4d": 10, "the rest": 1}, "shares_within_0.3_eV_of_the_conduction_band_bottom_percent": {"Zr 4d": 79, "Se 4p": 12, "Ag 4d": 1, "the rest": 8}, "shares_of_the_highest_filled_state_percent": {"Se 4p": 74, "Ag 4d": 15, "Zr 4d": 10, "the rest": 1}, "shares_of_the_lowest_empty_state_percent": {"Zr 4d": 81, "Se 4p": 10, "Ag 4d": 1, "the rest": 9}}, "ground_state": {"method": "r²SCAN", "program": "our DFT code", "energy_above_hull_meV_per_atom": 16, "magnetic_order": "none"}, "notes_on_the_results": {"notes": ["Part of Zr 4d lies far down, among the s bands, which pull its lower mark down to −8.9 eV, and can pull its centre too, which comes out at −3.16 eV, so neither is given as a value."]}, "run_times": {"this_property": ["Our DFT code, r²SCAN single point with density of states (12 atoms, 96 k-points, 672-point k-mesh for the density of states): 41 s on 16 vCPUs (Intel Xeon)."]}}